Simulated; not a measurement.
{"formula": "C12H18N4", "space_group": "P2_1/c", "property": "band gap under pressure", "method": {"name": "r²SCAN+rVV10, from cells of slightly less and more volume with the shape and atoms relaxed, at 0 K", "program": "dft", "known_error": "In our tests of r²SCAN on nine mostly stiff crystals without moments, the gap's dE/d ln V was on average 1.0 eV from the measured one and its dE/dP 7 meV per GPa, though a soft crystal's error per GPa can be many times that."}, "notes": ["Its molecules, chains or layers are only weakly bound to one another, so the modulus, and any slope per GPa, is rough.", "The remaining notes are on the crystal's structure and ground state.", "In a crystal of molecules, the gap in r²SCAN+rVV10 was typically 35 to 45% narrower than by G₀W₀ in our tests."], "caution": "Some of these results are doubtful; see the notes after them.", "values": {"gap_slope_with_pressure_meV_per_GPa": 28.9, "gap_slope_with_log_volume_eV": -0.32, "least_direct_gap_slope_with_log_volume_eV": 0.16, "hydrostatic_bulk_modulus_GPa": 11.2}, "structure": {"cell": {"a": 7.626, "b": 7.283, "c": 11.029, "beta": 111.38}, "sites": [["C", "4e", 0.04, 0.0609, 0.0549], ["C", "4e", 0.0431, 0.2158, 0.6994], ["C", "4e", 0.2224, 0.0772, 0.1461], ["C", "4e", 0.2231, 0.2163, 0.2356], ["C", "4e", 0.2689, 0.5875, 0.0416], ["C", "4e", 0.3711, 0.7101, 0.4035], ["H", "4e", -0.0166, 0.109, 0.7402], ["H", "4e", 0.181, 0.5846, 0.1004], ["H", "4e", 0.2246, 0.4762, 0.9694], ["H", "4e", 0.3429, 0.238, 0.8178], ["H", "4e", 0.3388, -0.0061, 0.1465], ["H", "4e", 0.3355, 0.6917, 0.8224], ["H", "4e", 0.3539, 0.571, 0.3643], ["H", "4e", 0.4148, 0.5638, 0.1052], ["H", "4e", 0.5183, 0.7299, 0.4654], ["N", "4e", 0.0666, 0.6896, 0.4096], ["N", "4e", 0.2554, 0.731, 0.4825]], "relaxed_in": "r²SCAN+rVV10", "starting_structure": "a measured one from the Crystallography Open Database"}, "ground_state": {"method": "r²SCAN+rVV10", "program": "dft", "energy_above_hull_meV_per_atom": 236, "band_gap_eV": 3.35, "magnetic_order": "none"}, "notes_on_the_results": {"notes": ["With 2% less and more volume (steps of 0.02 in ln V), and the shape and atoms relaxed, the pressure changes by +0.24 and −0.21 GPa, which is a bulk modulus of 11.2 GPa. Each 1% of volume changes a by 0.33%, b by 0.05% and c by 0.54%, and the angles too.", "The r²SCAN+rVV10 gap changes by +7 meV when squeezed and by −6 meV when stretched, so dE/d ln V is −0.32 eV and dE/dP is 28.9 meV per GPa.", "The least direct gap changes by −3 meV when squeezed and by +3 meV when stretched, so its dE/d ln V is 0.16 eV and its dE/dP is −13.9 meV per GPa.", "A slope of under 1 eV in the volume is within the method's error, so even its sign is unsure."]}, "run_times": {"this_property": ["r²SCAN+rVV10 relaxation in a fixed cell, 9 runs (68 atoms, 72 k-points): from 19 s (1 step) to 1.7 min (9 steps) on 16 vCPUs (Intel Xeon), summing to 8.3 min.", "r²SCAN+rVV10 single point with band energies, 3 runs (68 atoms, bands at 43 k-points): from 16 s (24 k-points) to 28 s (18 k-points) on 16 vCPUs (Intel Xeon), summing to 69 s.", "Together these used 2.5 vCPU-hours."]}}